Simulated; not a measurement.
{"formula": "Pt", "space_group": "I4/mmm", "property": "band gap", "method": {"name": "HSE06, without phonons or spin–orbit coupling", "program": "dft", "known_error": "In our tests HSE06 closed several narrow gaps, of up to 0.3 eV, and an optical one of 0.75 eV. A zero can also be false where the real crystal has a lower symmetry."}, "caution": "The crystal's structure or ground state is in some doubt; see the notes after the results.", "structure": {"cell": {"a": 8.2, "c": 3.873}, "sites": [["Pt", "8h", 0.34, 0.34, 0], ["Pt", "8i", 0.3249, 0, 0]], "relaxed_in": "r²SCAN", "starting_structure": "a calculated one from the Alexandria database"}, "values": {"band_gap_eV": 0.0, "band_gap_with_spin_orbit_eV": null}, "measured": ["Measured on Pt (Fm-3m): band gap 0 eV (a metal, no gap).", "Measured on Pt (phase not stated): band gap 0 eV (a metal, no gap)."], "ground_state": {"method": "r²SCAN", "program": "dft", "energy_above_hull_meV_per_atom": 79, "band_gap_eV": 0.0, "band_gap_with_spin_orbit_eV": 0.0, "magnetic_order": "none"}, "notes_on_the_results": {"notes": ["HSE06 with spin–orbit coupling wasn't run, since so plain a metal would have no gap with it either.", "The remaining notes are on the crystal's structure and ground state.", "Another structure of this formula, a measured one (COD 4334349) in space group Fm-3m, lies 78 meV per atom below the crystal."]}, "run_times": {"this_property": ["HSE06 single point with band energies (8 atoms, 192 k-points, bands at 7 k-points): 18 s on 16 vCPUs (AMD EPYC)."]}}